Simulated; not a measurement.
{"formula": "BaZnF4", "space_group": "Cmc2_1", "property": "point defect", "of": {"defect": "O on F's site", "site": ["F", "4a", 0, 0.4718, 0.3615]}, "method": {"name": "HSE06 supercell at one k-point, with the atoms held where r²SCAN left them after a search in PBEsol, and corrected for its size", "program": "VASP 6.6.1, with our DFT code for the band gap and the permittivities, and pydefect 0.10.1 for the correction"}, "notes": ["Each charge's spin was chosen at a k-point that splits degenerate levels, and in PBEsol unless another came close there, so a higher one may be the true one. Only the nearest neighbours are listed, so longer bonds may be left out.", "The remaining notes are on the crystal's structure and ground state.", "The gap of a halide in r²SCAN is typically 25 to 35% too narrow, by our tests."], "caution": "Some of these results are doubtful; see the notes after them.", "values": {"host_band_gap_eV": 7.14, "stable_charges": [1, 0, -1], "transition_levels": [{"charges": "+1/0", "above_valence_band_eV": 0.69, "below_conduction_band_eV": 6.45}, {"charges": "0/-1", "above_valence_band_eV": 2.73, "below_conduction_band_eV": 4.41}]}, "structure": {"cell": {"a": 4.212, "b": 14.497, "c": 5.823}, "sites": [["Ba", "4a", 0, 0.1463, 0], ["Zn", "4a", 0, 0.4122, 0.0375], ["F", "4a", 0, 0.0777, 0.5483], ["F", "4a", 0, 0.3012, 0.2394], ["F", "4a", 0, 0.3312, 0.767], ["F", "4a", 0, 0.4718, 0.3615]], "relaxed_in": "r²SCAN", "starting_structure": "a measured one from the Crystallography Open Database"}, "ground_state": {"method": "r²SCAN", "program": "our DFT code", "energy_above_hull_meV_per_atom": 2, "magnetic_order": "none"}, "notes_on_the_results": {"notes": ["Charges from +1 to −1 were calculated, in a supercell of 48 atoms whose images lie 9.5 Å apart. There, at one mean-value k-point, away from Γ, VASP relaxed 13 defect structures with PBEsol, and then, with r²SCAN, the best at each charge that the defect held. A relaxation stops, often at its first step in the second functional, once it is predicted to gain under 4 meV more in the first or 8 meV in the second, and that gain is counted. One that runs out of steps may have up to 50 meV left. The size correction (after Kumagai and Oba) uses a static permittivity of 9.7 to 16.3 by axis. Of three sites it is on the one that is lowest at a charge of −1, by 0.24 and 0.62 eV in PBEsol. Its other charges were started only there, and on another site its levels may differ. Of the four sites that F has, only three were calculated.", "VASP then ran HSE06 on three of the defect's structures and on the perfect cell, with the atoms held. Those are the states that were stable in r²SCAN or might become so, and the hybrid hasn't tested any other charge. The valence-band top is the perfect cell's highest level, moved by r²SCAN's step from its k-point to the true top, and the gap of 7.1 eV is HSE06's by our DFT code.", "As the Fermi level rises through the gap, the defect's charge goes from +1 to 0, then −1. (+1/0) lies 0.69 eV above the valence-band top and 6.45 eV below the conduction-band bottom. (0/−1) lies 2.73 eV above the valence-band top and 4.41 eV below the conduction-band bottom.", "Counting from the valence-band top, the study from r²SCAN's energies, in the same gap, has (+1/0) at 1.40 eV; (0/−1) at 2.77 eV.", "At a charge of −1, it has 2 Zn at 1.86 to 1.90 Å and 2 Ba at 2.71 Å, where F had 2 Zn at 1.97 to 2.08 Å and 2 Ba at 2.83 Å. At a charge of 0, with one unpaired electron and 88% of the atoms' spin on one O, it has 2 Zn at 1.97 Å and 2 Ba at 2.89 Å, where F had 2 Zn at 1.97 to 2.08 Å and 2 Ba at 2.83 Å. At a charge of +1, with two unpaired electrons and 61% of the atoms' spin on one O, it has 2 Zn at 1.98 Å and 2 Ba at 3.03 Å, where F had 2 Zn at 1.97 to 2.08 Å and 2 Ba at 2.83 Å.", "In the study in r²SCAN, the last hole at a charge of +1 is bound hardly more deeply, if at all, than one that traps itself in the perfect crystal, which gains 1.40 eV with its self-interaction avoided. So it may belong or pass to the host, and that charge may not be stable. HSE06 often makes so wide a gap too narrow, by a few tenths of an eV or, in the widest, by over 2 eV, so levels may lie further from one edge or both than is given, and one just inside the true gap may be missed."], "on_the_method": {"known_error": "Only two deep acceptors' levels were checked, which were 0.06 and 0.13 eV deeper than measured."}}, "run_times": {"this_property": ["Our DFT code, r²SCAN single point (12 atoms, 48 k-points): 11 s on 4 vCPUs (AMD EPYC).", "Our DFT code, HSE06 single point with band energies (12 atoms, 36 k-points, bands at 3 k-points): 51 s on 16 vCPUs (AMD EPYC).", "Our DFT code, r²SCAN single point with band energies (12 atoms, 135 k-points, bands at 4 k-points): 13 s on 4 vCPUs (AMD EPYC).", "Our DFT code, r²SCAN DFPT Γ-point phonons, permittivity and Born charges with their ground state (12 atoms, 48 k-points, further k-points of its own for the field's response): 24 s on 16 vCPUs (AMD EPYC).", "pydefect, finite-size charge corrections, 14 runs: 2 s each on 4 vCPUs (AMD EPYC), summing to 28 s.", "Its runs, timed or not, include those on the perfect crystal, and the semilocal search for the defect's structures."]}}